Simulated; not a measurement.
{"step": "O–H → H on another O, sought towards the channel's middle, in a cell of charge +1", "site": "one of the stack's own O atoms", "place": "1.2 Å into the amorphous Al₂O₃ from interface 1, amorphous InGaZnO₄ under amorphous Al₂O₃", "stack": "amorphous Al₂O₃ on amorphous InGaZnO₄", "series": ["a proton's hop in amorphous Al₂O₃, towards the channel's middle, in a stack of amorphous Al₂O₃ on amorphous InGaZnO₄, by its depth at interface 1, amorphous InGaZnO₄ under amorphous Al₂O₃"], "model": "The clean cell has 270 atoms and is 11.0 × 11.0 Å in the plane. It repeats 14 Å of amorphous InGaZnO₄ and 11 Å of amorphous Al₂O₃, with no vacuum. The periodic stack has 14 Å of amorphous InGaZnO₄ and 11 Å of amorphous Al₂O₃, with two abrupt interfaces and no hydrogen. Both glasses were melted and quenched together, with walls to keep their cations from mixing, on the learned potential NEP89, and then annealed on the learned potential PET-MAD, while a restraint kept the layers from polarising along the normal. This one was chosen from 8 that r²SCAN relaxed, by their energies, gaps, built-in fields and odd coordinations. r²SCAN aged it by keeping whichever of 630 local disturbances lowered it, and relaxed its atoms and its period at a fixed area. The disorder of so small a cell leaves a built-in field of about 0.4 V/nm in the amorphous InGaZnO₄, in r²SCAN. It is one model of many possible local structures.", "method": "Plane-wave PAW DFT in our DFT code, with waves that fade out about a cutoff of 510 eV and end at 561, the one k-point (¼, ¼, ¼) and 0.01 eV of Gaussian smearing. A model of springs sketched routes for this step, with its possible partners and the sides from which they meet. A learned potential followed those, and proposed 3 routes. The meta-GGA r²SCAN took a single point at each one's top, and relaxed the ends of the lowest 2, with all atoms free in a fixed lattice. It ran a climbing-image nudged elastic band of five inner images on 1 of them. The screened hybrid HSE06 then relaxed that route's ends and band again. The values in the double range-separated hybrid HISS are single points on HSE06's structures. A charge's periodic images are removed by this study's own solution of Komsa and Pasquarello's model for layered dielectrics. A band edge is the bulk's in the same functional, lined up by the potential in its layer. Every functional's start, top and end were solved with a search for lower electronic states. This is one step at one site of one model, and another mechanism can be lower. The energies have no vibrations, tunnelling or temperature.", "known_errors": "Against 10 measured activation energies of H₂'s reaction with dangling bonds and of the H's loss, with zero-point terms, HSE06 was 0.35 eV off on average (16% of their size). That missed our marks, but beat predicting no change between like cases. The others' mean misses were: HISS 0.36 eV (17%), r²SCAN 0.39 eV (18%). At the Si and Ge of a channel, its barriers counted from H₂ in the gas were on average 0.33 eV too low (21%), and its energies to free an H atom 0.48 eV too high (18%). Some of the measured barriers count from H₂ dissolved in the oxide, which could move that first error by 0.1 eV (6%) either way. Those are all in Si, SiGe, SiC or SiO₂, and no other material's, passivant's or step's energy was checked. In 162 cases drawn at random, a wider search from another seed found a top over 0.1 eV lower in r²SCAN for 11, by up to 1.05 eV (65% of its barrier). In 124 cases, VASP's r²SCAN barrier on the same structures differed by 0.01 eV on average (0.9%).", "notes": ["In r²SCAN another route's end, with the products placed otherwise, lies 0.10 eV under this one's, so the barrier from there is that much higher."], "conventions": "The reaction energy is the end's less the start's. Each is this route's own local minimum, with the reactants or the products side by side, and their lowest form can lie well under it. Atoms keep their numbers in the clean stack, but for added ones and the site's own H, which follow those, and z runs across the layers. Each near atom is given in one periodic image, so a bond may cross the cell's edge. An IAO charge is an atom's charge in our DFT code's intrinsic atomic orbitals. This thin cell's gap is wider than the bulk's, so it can hold a carrier on atoms that it would leave in a thick layer.", "bonds_in_HSE06": {"broken": ["O101–H271"], "formed": ["O106–H271"]}, "barrier_eV": {"HSE06": 0.29, "HISS": 0.37, "r²SCAN": 0.27}, "reverse_barrier_eV": {"HSE06": 1.04, "HISS": 1.13, "r²SCAN": 1.0}, "reaction_energy_eV": {"HSE06": -0.75, "HISS": -0.76, "r²SCAN": -0.73}, "agreement_of_the_functionals": {"spread_of_the_barrier": "0.10 eV, or 34% of HSE06's barrier", "all_give_the_reaction_energy_one_sign": true}, "paths": {"HSE06": {"distance_along_it_angstrom": [0.0, 0.52, 1.13, 1.53, 1.95, 2.38, 2.79], "uncorrected_energy_eV": [0.0, 0.04, 0.3, -0.26, -0.64, -0.72, -0.73], "lengths_angstrom": {"O101–H271": [0.99, 0.99, 1.16, 1.61, 2.07, 2.34, 2.38], "O106–H271": [2.33, 2.06, 1.33, 1.01, 0.98, 0.98, 0.99]}}, "r²SCAN": {"distance_along_it_angstrom": [0.0, 0.5, 1.02, 1.34, 1.72, 2.08, 2.38], "uncorrected_energy_eV": [0.0, 0.07, 0.29, -0.11, -0.55, -0.69, -0.7], "lengths_angstrom": {"O101–H271": [0.99, 0.99, 1.16, 1.52, 1.94, 2.26, 2.35], "O106–H271": [2.35, 1.97, 1.35, 1.05, 0.98, 0.98, 0.99]}}}, "hydrogen's_vibrations_in_r²SCAN": {"moving_atoms_with_all_others_held": ["H271"], "harmonic_modes_per_cm": {"start": [953, 1102, 3209], "top": ["764i", 1453, 1632], "end": [912, 1107, 3273]}, "zero_point_energy_to_add_eV": {"barrier": {"H": -0.135, "D": -0.096}, "reverse_barrier": {"H": -0.137, "D": -0.097}, "reaction_energy": {"H": 0.002, "D": 0.001}}}, "rates": {"about": "Estimates as (kT/h) exp(−barrier/kT), with any zero-point term above, and with no entropy or tunnelling. They are for atoms that already lie as at that end, so the supply of a reactant isn't in them. A barrier under 0.15 eV has none, nor has a path with no top between its ends, or an end that is held or that lies over a dip. The isotope ratio is from the harmonic partition functions of the modes above. An error of 0.1 eV is a factor of 18 at 125 °C, and of 6 at 400 °C.", "forward at 125 °C": {"log10_per_second": {"HSE06": 11.0, "HISS": 9.9}, "spread_in_decades": 1.1, "rate_over_that_with_D_for_every_moving_H": 3.4}, "forward at 400 °C": {"log10_per_second": {"HSE06": 12.0, "HISS": 11.4}, "spread_in_decades": 0.6, "rate_over_that_with_D_for_every_moving_H": 2.2}, "reverse at 125 °C": {"log10_per_second": {"HSE06": 1.5, "HISS": 0.3, "r²SCAN": 2.0}, "spread_in_decades": 1.7, "rate_over_that_with_D_for_every_moving_H": 3.5}, "reverse at 400 °C": {"log10_per_second": {"HSE06": 6.4, "HISS": 5.7, "r²SCAN": 6.7}, "spread_in_decades": 1.0, "rate_over_that_with_D_for_every_moving_H": 2.3}}, "electrons_in_HSE06": {"gap of amorphous InGaZnO₄, eV": 2.62, "start": {"iao_charges": {"H271": 0.41, "O101": -0.71, "O106": -0.84}}, "top": {"iao_charges": {"H271": 0.38, "O101": -0.78, "O106": -0.81}}, "end": {"iao_charges": {"H271": 0.39, "O101": -0.85, "O106": -0.72}}}, "ends_in_HSE06": {"start": [{"atom": "H271", "bonds_angstrom": {"O101": 0.989}}, {"atom": "O101", "bonds_angstrom": {"H271": 0.989, "Al178": 1.888, "Al164": 1.971, "Ga11": 2.126}, "bond_angles_degrees": [89.2, 92.7, 96.1, 102.9, 115.9, 140.2]}, {"atom": "O106", "bonds_angstrom": {"Ga11": 1.826, "Al179": 1.892, "In25": 2.136}, "bond_angles_degrees": [94.1, 120.4, 140.6]}], "end": [{"atom": "H271", "bonds_angstrom": {"O106": 0.986}}, {"atom": "O101", "bonds_angstrom": {"Al178": 1.801, "Al164": 1.835, "Ga11": 1.867}, "bond_angles_degrees": [106.7, 112.1, 136.3]}, {"atom": "O106", "bonds_angstrom": {"H271": 0.986, "Al179": 1.955, "Ga11": 1.996, "In25": 2.269}, "bond_angles_degrees": [86.0, 93.4, 96.2, 99.0, 123.5, 142.1]}]}, "near_atoms_in_HSE06_angstrom": {"start": {"H271": [-0.19, 0.09, 0.6], "O101": [-1.03, -0.37, 0.35], "O106": [1.14, 0.23, -1.3], "Ga11": [-0.64, 0.13, -1.69], "Al178": [-0.36, -2.12, 0.49], "O122": [1.24, -1.7, 1.05], "O216": [-0.78, 1.86, -1.24], "Al164": [-2.14, 0.92, 1.35], "O205": [1.33, 0.8, 1.95], "Al179": [1.14, 2.11, -1.15], "O215": [-0.92, 2.18, 1.58], "In25": [2.71, -0.93, -0.42], "Al183": [1.26, -0.83, 2.6], "O264": [-0.41, -2.76, -1.13], "O134": [2.84, 1.94, -0.39], "Al154": [0.64, 2.35, 2.41], "O137": [-2.39, -0.01, 2.77], "O262": [-1.12, -3.22, 1.59], "Al171": [3.22, 1.64, 1.43], "O240": [-3.6, 1.46, 0.63], "O112": [1.46, 2.52, -2.84], "O117": [3.5, -0.79, -2.4], "In31": [2.58, 0.9, -3.59]}, "top, those over 0.1 Å from the start": {"H271": [0.0, 0.0, 0.0], "O101": [-1.07, -0.39, 0.24], "O106": [0.9, 0.21, -0.96], "Ga11": [-0.84, 0.23, -1.75], "O216": [-0.85, 1.95, -1.28], "Al164": [-2.05, 0.86, 1.27], "O205": [1.43, 0.81, 2.02], "O134": [2.81, 1.83, -0.39], "O112": [1.42, 2.42, -2.8], "O117": [3.41, -0.77, -2.35]}, "end, those over 0.1 Å from the start": {"H271": [0.87, 0.29, 0.12], "O101": [-1.37, -0.53, 0.2], "O106": [1.02, 0.24, -0.85], "Ga11": [-0.87, 0.12, -1.47], "Al178": [-0.47, -2.06, 0.46], "Al164": [-2.09, 0.79, 1.27], "In25": [2.82, -1.05, -0.33], "O117": [3.46, -0.74, -2.31], "In31": [2.67, 0.91, -3.68]}}, "run_times": ["r²SCAN relaxation in our DFT code (270 atoms): 71 s on 16 vCPUs (AMD EPYC).", "r²SCAN single point with a search for lower states in our DFT code, 4 runs (270 to 271 atoms): 125 to 160 s each on 16 vCPUs (AMD EPYC).", "sketches of the reaction's routes from a model of springs: 3 s on 2 vCPUs (AMD EPYC).", "searches for saddles and their ends with a learned potential, and not DFT (271 atoms): 23 s on one shared H100.", "r²SCAN single point in our DFT code, 3 runs (271 atoms): 34 to 40 s each on 16 vCPUs (AMD EPYC).", "r²SCAN relaxation of a reaction's end in our DFT code, 4 runs (271 atoms): 55 to 120 s each on 16 vCPUs (AMD EPYC).", "r²SCAN elastic band in our DFT code (271 atoms): 482 s on 16 vCPUs (AMD EPYC).", "HSE06 relaxation in our DFT code (270 atoms): 19 s on one H200.", "HSE06 single point with a search for lower states in our DFT code, 2 runs (270 to 271 atoms): 35 to 40 s each on one H200.", "HSE06 relaxation of a reaction's end in our DFT code, 2 runs (271 atoms): 311 to 335 s each on 16 vCPUs (AMD EPYC).", "HSE06 elastic band in our DFT code (271 atoms): 1,737 s on 32 vCPUs (AMD EPYC).", "HSE06 single point with a search for lower states in our DFT code, 2 runs (271 atoms): 38 to 41 s each on one H100.", "HISS single point with a search for lower states in our DFT code, 3 runs (270 to 271 atoms): 54 to 63 s each on one H100.", "HISS single point with a search for lower states in our DFT code (271 atoms): 52 s on one H200.", "r²SCAN displacements of hydrogen in our DFT code, 3 runs (271 atoms): 126 to 180 s each on 16 vCPUs (AMD EPYC)."]}